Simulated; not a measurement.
{"formula": "Sr6Co4O13", "space_group": "C2/m", "property": "altermagnetism and spin splitting", "method": {"name": "r²SCAN+U (U = 2.3 eV on Co)", "program": "dft", "known_error": "Its classing of a given order agreed with a second analysis for all 137 antiferromagnets in our tests, so it is as sure as the calculated order and structure."}, "notes": ["These values belong to the calculated collinear order, which may well not be the real one, and another order would have others.", "The remaining notes are on the crystal's structure and ground state.", "In our tests on oxides, the gap in r²SCAN with a U missed measured ones by 0.5 eV on average, and was about as often too wide as too narrow.", "r²SCAN+U can choose the wrong magnetic order, or give one to a crystal that really has none.", "With a U, an order of the d orbitals can distort a crystal far more than it really does."], "structure": {"cell": {"a": 19.788, "b": 5.513, "c": 5.505, "beta": 90.24}, "sites": [["Sr", "2a", 0, 0, 0], ["Sr", "2d", 0, 0.5, 0.5], ["Sr", "4i", 0.1798, 0, 0.9985], ["Sr", "4i", 0.3227, 0, 0.4998], ["Co", "4i", 0.1061, 0, 0.5001], ["Co", "4i", 0.4054, 0, 0.0017], ["O", "2b", 0, 0.5, 0], ["O", "4i", 0.1998, 0, 0.4994], ["O", "4i", 0.311, 0, 0.0011], ["O", "8j", 0.0887, 0.2343, 0.7352], ["O", "8j", 0.0907, 0.2346, 0.2628]], "relaxed_in": "r²SCAN+U (U = 2.3 eV on Co)", "starting_structure": "a calculated one from the Materials Project"}, "values": {"is_altermagnet": false, "largest_spin_moment_within_a_sphere_μB": 2.82}, "ground_state": {"method": "r²SCAN+U", "program": "dft", "energy_above_hull_meV_per_atom": 19, "magnetic_order": "antiferromagnetic", "kind_of_order_is_decided_in_this_method": false}, "notes_on_the_results": {"notes": ["In the calculated order, spins are opposed in all of the Co2–Co2 pairs at 3.74 Å and in half of the Co1–Co2 pairs at 3.90 Å. An element's sites are numbered as they come in the structure. The real crystal's pattern can be another.", "It isn't an altermagnet, since a translation takes one spin's atoms to the other's, which makes the two spins' bands the same at every k-point. None of the orders that were searched is one.", "The remaining notes are on the crystal's structure and ground state.", "The crystal's structure is within 0.1 Å of space group Cmmm.", "The crystal's relaxation began in space group Cmmm with 23 atoms in the primitive cell, and didn't keep that symmetry."]}}